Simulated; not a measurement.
{"formula": "HfFe4Ir", "space_group": "F-43m", "property": "optical response and colour of a metal", "method": {"name": "r²SCAN", "program": "dft", "known_error": "In our tests on 21 metals, its reflectance near 633 nm missed the measured one by 4 percentage points in the median, but by 19 to 28 in copper, TiN and AuAl₂, and in an earlier test by 38 in VN."}, "notes": ["The spectrum is that of independent particles, without local fields or spin–orbit coupling. The free electrons' damping isn't calculated, but taken as 0.1 eV. The transitions between bands are smeared by 0.1 eV, and their lifetimes, which would smooth peaks and dips, are left out.", "A reflectance is a flat surface's at normal incidence, and the colour is that of its mirror reflection in daylight. They and ε are means over polarisations. The film is free-standing and has that mean ε, and the sunlight is AM1.5G. The sphere is far smaller than the wavelength, and a value for a range is a mean over photon energy.", "These are the figures of the magnetic order that is given, and can change much with that order. The plasma energy and colour can be far off if the moments are false.", "The lowest plasmon is taken as the first energy at which ε₁ rises through zero with an ε₂ under 2, or under 5 if that zero is sharp. The strongest peak of energy loss can lie far higher. Over 8 eV ε₁ often grazes zero, so the plasmon can be many eV wide, and another zero could have counted. Its energy hasn't been tested against measurement.", "The remaining notes are on the crystal's structure and ground state.", "r²SCAN puts the magnetic metals Cr, Fe and Co too low in energy beside many of their compounds, so one that has been made can seem unstable, most of all where that element is among its competing phases.", "The magnetic orders were compared without spin–orbit coupling, which is strong on Ir, and can change which is lowest.", "r²SCAN can give a metal moments that are too large, or that the real one lacks, and can choose the wrong order."], "values": {"unscreened_plasma_energy_of_free_electrons_eV": 3.43, "lowest_plasmon_eV": 10.26, "interband_onset_eV": null, "reflectance_percent": {"450 nm": 54, "550 nm": 60, "633 nm": 63, "650 nm": 63}, "permittivity_at_633_nm": {"ε1": -5.2, "ε2": 30}, "interband_ε2": {"0.5 eV": 51, "0.75 eV": 59, "1 eV": 48, "1.25 eV": 32, "1.5 eV": 36, "2 eV": 28, "3 eV": 16, "5 eV": 11}, "plasmonic_quality_−ε1/ε2_at_633_nm": 0.17, "colour_CIELAB": {"L*": 82, "a*": 0, "b*": 6, "C*": 6}, "sunlight_absorbed_by_an_opaque_piece_percent": 39, "daylight_through_a_10_nm_film_percent": 18, "absorption_of_a_small_sphere_in_water_um2_per_um3": {"400 to 700 nm": 13, "700 to 1350 nm": 3.6}, "mean_interband_ε2_from_800_to_2500_nm": 45}, "structure": {"cell": {"a": 6.864}, "sites": [["Hf", "4a", 0, 0, 0], ["Fe", "16e", 0.6245, 0.6245, 0.6245], ["Ir", "4c", 0.25, 0.25, 0.25]], "relaxed_in": "r²SCAN", "starting_structure": "a calculated one from the Alexandria database"}, "ground_state": {"method": "r²SCAN", "program": "dft", "energy_above_hull_meV_per_atom": 95, "magnetic_order": "ferromagnetic"}, "notes_on_the_results": {"notes": ["The mean ε₁ first rises through zero at 0.46 eV, but with an ε₂ of 63 that is too damped to count as a plasmon. The lowest zero that is sharp, or has little loss, is the plasmon at 10.26 eV.", "Up to 8 eV, the mean ε₂ of the transitions between bands has local peaks of 61 at 0.8 eV and 14 at 4.5 eV. It is already over 1 at 0.3 eV, the lowest energy that is looked at, so no onset is given. A clear window, in which it stays under 1 just above the plasmon, is looked for only where the plasmon lies under 5 eV.", "The absorption of a small sphere of it in water has no strong, clear peak between 0.5 and 5 eV, but rises to 48 μm² per μm³ by 5 eV. The sphere's plasmon needs ε₁ near −3.5 and a small ε₂."]}, "run_times": {"this_property": ["r²SCAN single point with independent-particle optics (6 atoms, 10×10×10 k-mesh, 116 bands, k·p interpolation between the k-points, spin-polarised): 51 s on 4 vCPUs (AMD EPYC)."]}}